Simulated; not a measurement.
{"formula": "CoGe3", "space_group": "Cmce", "property": "magnetic ground state among collinear orders", "method": {"name": "r²SCAN", "program": "dft", "known_error": "On metals of V to Ni other than oxides and halides in our tests, it told rightly whether a magnet has a net moment or is an antiferromagnet in 82 of 96, made strong magnets' net moments 14% too large on average, and gave moments to 13 of 22 that have no magnetic order. Its competing phases and elements may have used any of our builds. Put on one zero, their energies agreed within 0.13 meV per atom in nine of ten, but about one magnetic run in fifty ended in another state."}, "notes": ["The moments are spins alone, and a site's is that within a sphere whose radius is about 0.4 of its atom's shortest bond.", "r²SCAN puts the magnetic metals Cr, Fe and Co too low in energy beside many of their compounds, so one that has been made can seem unstable, most of all where that element is among its competing phases.", "Plain r²SCAN's moments in the antiferromagnetic metals that we tested were about right where the measured ones are large, but 1 to 2 μB too high where those are about 2 μB or less. Plain r²SCAN also gives moments, small or large, to many metals that have no magnetic order."], "caution": "Some of these results are doubtful; see the notes after them.", "structure": {"cell": {"a": 15.558, "b": 5.642, "c": 5.65}, "sites": [["Co", "8d", 0.0823, 0, 0], ["Ge", "8f", 0, 0.155, 0.3451], ["Ge", "16g", 0.1687, 0.2409, 0.7396]], "relaxed_in": "r²SCAN", "starting_structure": "a guess, made by putting other elements into another crystal's structure, and relaxing or resizing it with learned potentials"}, "values": {"magnetic_order": "antiferromagnetic", "kind_of_order_is_decided_in_this_method": false, "net_moment_μB_per_formula_unit": 0.0, "site_moments_μB": {"Co": [0.33, -0.33]}, "list_of_orders": [{"order": "the ground state's order (spins opposed in all of the Co–Co pairs at 2.56 Å)", "energy_meV_per_magnetic_atom": -0.8}, {"order": "no moments", "energy_meV_per_magnetic_atom": 0}]}, "ground_state": {"method": "r²SCAN", "program": "dft", "energy_above_hull_meV_per_atom": 140}, "notes_on_the_results": {"notes": ["By their coarse meshes of k-points, the list's energies can be several meV off.", "The magnetic order is undecided, since the lowest states are too close to rank with confidence. The values are for one of them. Spins are opposed in all of the Co–Co pairs at 2.56 Å. DFT often gives a metal weak moments that the real one lacks, so this one's may not be real.", "This is the lowest state found from 16 collinear starts. The list's distances and energies, per Co, are from rougher runs with fewer k-points, on the structure relaxed from parallel spins. With the full k-points, and relaxed only where that promised a gain, this state lies 0.8 meV per Co below the state without moments. Relaxing this order promised next to no gain, so its structure is the one to which the parallel start relaxed."]}}